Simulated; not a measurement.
{"formula": "CsPbBr2Cl", "space_group": "Cmcm", "property": "refractive index and optical absorption", "method": {"name": "r²SCAN+rVV10 by independent particles, moved to HSE06's gap, without excitons, local fields, phonons or spin–orbit coupling", "program": "dft", "known_error": "In our tests on 54 crystals with direct gaps over 1.2 eV, it missed the refractive index measured below the gap by 3% on average, while Abbe numbers were about a quarter too high, and absorption near the edge was often only half the measured."}, "notes": ["If p, d or f levels of Pb form a band edge, spin–orbit coupling mixes them, which can shrink the spread between polarisations.", "The onsets share the error of HSE06's gap. In our tests on 56 compounds of Tl, Pb or Bi, HSE06 without spin–orbit coupling missed the measured gap by 0.5 eV on average, and was usually too wide.", "If this is a halide perovskite, its gap with the coupling is far too narrow: in our tests by 0.5 eV with germanium, and in static cubic cells by 1.1 to 2.1 with tin and 1.5 with lead.", "Coordinates of k are in the reciprocal axes of the conventional cell.", "The remaining notes are on the crystal's structure and ground state.", "Without spin–orbit coupling, the gap in r²SCAN+rVV10 of a halide of Tl or Pb is typically about 10% too narrow.", "With spin–orbit coupling a gap in r²SCAN+rVV10 is usually too narrow, so it needn't be nearer the real one than the gap without."], "caution": "Some of these results are doubtful; see the notes after them.", "structure": {"cell": {"a": 4.452, "b": 14.81, "c": 10.977}, "sites": [["Cs", "4c", 0, 0.2627, 0.25], ["Pb", "4a", 0, 0, 0], ["Br", "8f", 0, 0.3648, 0.551], ["Cl", "4c", 0, 0.9418, 0.25]], "relaxed_in": "r²SCAN+rVV10", "starting_structure": "a calculated one, made by putting other elements into a structure from the Materials Project or the Crystallography Open Database and relaxing it with the learned potential PET-OMat"}, "values": {"refractive_index_at_long_wavelengths": 1.96, "electronic_permittivity": 3.83, "refractive_index_at_589_nm": 2.03, "refractive_index_at_589_nm_by_polarisation": {"along a": 2.07, "along b": 2.01, "along c": 2.0}, "birefringence_at_long_wavelengths": 0.061, "birefringence_at_589_nm": 0.07, "abbe_number": 19, "onset_of_direct_absorption_at_1_per_μm_eV": 3.99, "onset_above_band_gap_eV": 0.15, "onset_of_direct_absorption_at_10_per_μm_eV": 4.34, "direct_absorption_at_589_nm_per_μm": 0, "efficiency_of_an_ideal_solar_cell_0.5_μm_thick_by_direct_absorption_percent": 0.0}, "ground_state": {"method": "r²SCAN+rVV10", "program": "dft", "energy_above_hull_meV_per_atom": 12, "magnetic_order": "none"}, "notes_on_the_results": {"notes": ["Every transition is moved up by 0.47 eV, which makes the least direct gap 3.93 eV, as in HSE06. The band gap in HSE06 is 3.84 eV, and without phonons nothing is absorbed between the two.", "The transition across r²SCAN+rVV10's least direct gap, at the zone-boundary point k = (0, 1, 0), is allowed: its Kane energy 2|p|²/m is 1.55 eV, as a mean over polarisations (0.00 along a, 3.0 along b and 1.6 along c). That is summed over the 2 transitions within about 0.03 eV of the lowest.", "Some polarisation reaches 1 per μm at 3.94 eV, and at 4.49 eV all of them do, a spread of 0.54 eV. By axis, it is first reached at 4.49 eV along a, 3.94 eV along b and 4.00 eV along c.", "Up to 11 eV, the mean ε₂, smoothed by 0.1 eV, has peaks of 7.5 at 6.0 eV and 3.1 at 8.9 eV.", "Spin–orbit coupling, which is left out, narrows the least direct gap by 0.78 eV, and may move the onsets by as much. A solar cell's efficiency could be far from this one."]}, "run_times": {"this_property": ["HSE06 single point with band energies (10 atoms, 20 k-points, bands at 8 k-points): 15 s on 16 vCPUs (AMD EPYC).", "r²SCAN+rVV10 single point with independent-particle optics (10 atoms, 81 k-points, 106 bands, k·p interpolation between the k-points): 59 s on 4 vCPUs (AMD EPYC).", "r²SCAN+rVV10 single point with independent-particle optics (10 atoms, 81 k-points, 1 k-point for the optics, 25 empty bands): 28 s on 4 vCPUs (AMD EPYC).", "Together these used 9.8 vCPU-minutes."]}}